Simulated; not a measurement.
{"material": "amorphous Si₇₃B₁₆Al₁₁ oxide", "family": "silicate glasses and oxynitrides", "design": {"base": "Si", "second": "Al", "second_percent": 11, "third": "B", "third_percent": 16, "fourth": null, "fourth_percent": 0, "nitrogen": 0}, "nominal_atomic_percent": {"Al": 3.84, "B": 5.58, "O": 65.1, "Si": 25.48}, "method": "One cell of this glass, which learned potentials quenched from the melt and DFT then relaxed. One cell's values scatter about the glass's. Springs kept the hot anions from pairing. So fast a quench leaves more disorder than a real glass has, and the composition may really crystallise or unmix. VASP then calculated the cells in r²SCAN+rVV10 at one k-point, without spin. A cell counts as relaxed if no force is over 0.15 eV/Å. A learned potential proposes how the ions follow a strain or a field, and directions in which it slides are pinned. That can leave one cell's modulus a fifth too high. The moduli are Voigt's averages, an upper bound. Neighbours are counted within 1.32 times the cation's usual distance to its three nearest anions, and their means are over the cations. The mean bond length averages each kind of bond's median. The formation energy is from the elements' crystals and molecules, whose runs had their own cutoff and k-meshes, with no correction. The electrons' responses are plain r²SCAN's. The spectrum is of independent electrons on a finer mesh, with the empty bands raised by HSE06's shift. Tauc's line is fitted where α is 30,000 to 200,000 per cm, and no gap is given where it ends well below the cells' lowest transitions. The index is at 633 nm, from ε∞ in a finite field, with that spectrum's dispersion.", "check_against_measurements": {"summary": "Against measurements on dense films and bulk glasses of oxides and oxynitrides, this method's mean error, and its root-mean-square error in a change, were: density 1% low and 5% (45 cases); Young's modulus 18% low and 21% (29 cases); index 1% high and 3% (34 cases); dielectric constant κ 3% low and 37% (76 cases); Tauc gap 13% low and 23% (31 cases, and 1 with no value). Over amorphous materials of all sorts, they were 1% high and 2% for 50 bond lengths, and 1% high and 13% for 53 coordination numbers. No formation energy or thermal conductivity was compared.", "properties": {"density": {"bar": "met", "least_change_taken_as_resolved": "12%"}, "Young's modulus": {"bar": "missed, with an error in a change of 21% (23% among films), against a bar of 11% and 64% for predicting no change", "least_change_taken_as_resolved": "26%"}, "refractive index": {"bar": "missed, with an error in a change of 4.1% among films, against a bar of 3.5% and 19% for predicting no change", "least_change_taken_as_resolved": "7%"}, "dielectric constant κ": {"bar": "missed, with an error in a change of 37% (45% among films), against a bar of 15% and 90% for predicting no change", "least_change_taken_as_resolved": "57%"}, "Tauc gap": {"bar": "missed, with an error in a change of 23%, against a bar of 9% and 39% for predicting no change", "least_change_taken_as_resolved": "26%"}, "mean bond length": {"bar": "missed, with an error in a change of 2.7% among films, against a bar of 2% and 22% for predicting no change", "least_change_taken_as_resolved": "4%"}, "mean coordination number": {"bar": "missed, with an error in a change of 13% (15% among films), against a bar of 10% and 69% for predicting no change", "least_change_taken_as_resolved": "17%"}}}, "atoms_in_the_cell": {"Al": 5, "B": 5, "O": 67, "Si": 26}, "density_g_per_cm3": 2.139, "youngs_modulus_gpa": 52.69, "mean_coordination": 3.833, "mean_bond_length_angstrom": 1.605, "formation_energy_ev_per_atom": -2.902, "bulk_modulus_gpa": 29.065, "shear_modulus_gpa": 21.993, "failures": [], "structure_from_the_learned_potential": {"cubic_cell_side_angstrom": 11.569, "positions_angstrom": {"Al": [[9.378, 1.852, 9.865], [4.881, 2.353, 8.737], [2.513, 7.468, 6.04], [1.989, 4.138, 11.125], [6.67, 4.514, 6.051]], "B": [[10.935, 3.159, 7.727], [11.36, 4.749, 6.049], [10.994, 9.079, 8.096], [3.022, 0.557, 9.549], [2.649, 0.965, 5.596]], "O": [[6.762, 6.246, 5.825], [2.582, 8.982, 7.351], [0.836, 8.588, 2.194], [5.878, 1.812, 7.495], [7.812, 0.832, 6.072], [9.812, 8.535, 1.579], [11.54, 6.347, 3.188], [8.575, 8.651, 6.369], [7.441, 10.58, 4.143], [5.569, 5.238, 7.653], [7.177, 8.439, 1.316], [9.956, 5.548, 9.844], [2.339, 11.114, 8.884], [3.438, 0.435, 10.848], [11.182, 8.991, 6.734], [6.704, 6.682, 3.174], [8.554, 6.162, 1.434], [3.346, 1.661, 8.832], [4.08, 6.78, 5.872], [0.276, 4.221, 11.174], [4.648, 10.413, 8.095], [2.612, 7.541, 9.777], [1.655, 1.688, 6.18], [10.828, 2.137, 6.818], [10.88, 10.574, 3.048], [11.288, 4.416, 7.376], [7.334, 5.419, 9.821], [1.654, 6.749, 7.385], [5.483, 8.961, 3.33], [4.782, 7.248, 1.463], [7.188, 9.798, 8.196], [10.134, 8.111, 4.421], [8.374, 7.267, 8.435], [8.255, 1.561, 8.617], [4.488, 4.794, 2.431], [3.05, 11.352, 6.188], [0.425, 8.694, 8.937], [9.284, 3.208, 10.995], [2.494, 6.514, 2.607], [9.09, 0.951, 3.715], [1.129, 0.97, 0.114], [0.264, 3.827, 5.14], [11.569, 1.351, 4.198], [5.138, 2.317, 2.831], [10.871, 5.954, 5.704], [11.358, 10.346, 0.517], [3.029, 5.691, 0.264], [5.569, 7.937, 7.636], [5.436, 3.625, 9.702], [8.678, 7.593, 10.902], [9.745, 10.7, 5.398], [9.038, 5.627, 3.904], [10.657, 1.136, 1.626], [3.235, 0.76, 1.889], [2.569, 4.83, 9.619], [4.877, 6.228, 9.981], [10.259, 0.591, 10.595], [7.797, 3.422, 6.732], [1.664, 7.881, 4.63], [5.656, 9.823, 5.823], [7.085, 4.191, 2.676], [9.788, 9.471, 8.609], [2.84, 2.869, 0.312], [4.99, 11.409, 3.714], [3.155, 1.443, 4.433], [10.681, 2.976, 9.066], [5.596, 3.951, 4.821]], "Si": [[1.754, 7.923, 8.454], [8.476, 0.013, 4.875], [5.884, 10.205, 4.265], [5.846, 5.113, 9.312], [7.855, 5.61, 2.792], [8.59, 7.719, 0.929], [5.566, 3.832, 3.223], [5.8, 9.526, 7.406], [8.45, 8.806, 7.97], [9.944, 9.124, 5.66], [5.463, 6.661, 6.656], [6.032, 7.86, 2.308], [4.144, 1.096, 3.192], [11.21, 0.378, 0.278], [11.104, 9.487, 1.849], [2.672, 1.281, 0.456], [10.356, 6.496, 4.271], [10.567, 0.611, 3.139], [3.115, 10.545, 7.586], [0.281, 2.23, 5.518], [1.252, 7.364, 3.17], [8.599, 6.427, 9.786], [7.485, 1.91, 7.254], [3.29, 6.13, 10.204], [10.461, 4.111, 10.4], [3.744, 6.041, 1.749]]}}, "structure_relaxed_by_dft": {"cubic_cell_side_angstrom": 11.562, "positions_angstrom": {"Al": [[9.359, 1.854, 9.864], [4.866, 2.359, 8.701], [2.506, 7.465, 6.046], [1.994, 4.13, 11.121], [6.646, 4.522, 6.064]], "B": [[10.915, 3.161, 7.72], [11.364, 4.761, 6.055], [10.99, 9.075, 8.09], [3.012, 0.549, 9.547], [2.634, 0.956, 5.591]], "O": [[6.762, 6.253, 5.825], [2.579, 8.969, 7.351], [0.847, 8.588, 2.195], [5.864, 1.806, 7.469], [7.816, 0.837, 6.068], [9.822, 8.524, 1.569], [11.544, 6.341, 3.184], [8.569, 8.659, 6.361], [7.441, 10.563, 4.155], [5.564, 5.239, 7.645], [7.187, 8.433, 1.331], [9.95, 5.544, 9.827], [2.319, 11.102, 8.881], [3.433, 0.423, 10.846], [11.181, 8.988, 6.725], [6.71, 6.663, 3.172], [8.559, 6.152, 1.436], [3.345, 1.651, 8.827], [4.075, 6.789, 5.87], [0.282, 4.22, 11.154], [4.635, 10.418, 8.099], [2.617, 7.533, 9.778], [1.638, 1.682, 6.177], [10.795, 2.145, 6.802], [10.867, 10.569, 3.039], [11.281, 4.421, 7.383], [7.331, 5.415, 9.808], [1.657, 6.733, 7.39], [5.487, 8.94, 3.345], [4.792, 7.239, 1.459], [7.182, 9.806, 8.191], [10.125, 8.11, 4.408], [8.369, 7.269, 8.423], [8.232, 1.573, 8.617], [4.489, 4.787, 2.431], [3.028, 11.333, 6.184], [0.424, 8.681, 8.937], [9.27, 3.211, 10.994], [2.508, 6.516, 2.617], [9.076, 0.948, 3.7], [1.128, 0.99, 0.09], [0.268, 3.834, 5.143], [11.55, 1.356, 4.192], [5.13, 2.311, 2.837], [10.886, 5.973, 5.707], [11.373, 10.346, 0.514], [3.03, 5.684, 0.27], [5.561, 7.939, 7.647], [5.436, 3.61, 9.68], [8.668, 7.582, 10.895], [9.752, 10.703, 5.395], [9.046, 5.615, 3.908], [10.662, 1.137, 1.615], [3.219, 0.754, 1.894], [2.581, 4.819, 9.614], [4.88, 6.219, 9.981], [10.248, 0.591, 10.581], [7.784, 3.432, 6.732], [1.658, 7.882, 4.637], [5.638, 9.818, 5.828], [7.087, 4.174, 2.677], [9.783, 9.469, 8.599], [2.854, 2.866, 0.311], [4.993, 11.397, 3.706], [3.15, 1.438, 4.434], [10.656, 2.973, 9.06], [5.588, 3.957, 4.824]], "Si": [[1.755, 7.912, 8.458], [8.477, 0.013, 4.873], [5.881, 10.193, 4.27], [5.844, 5.105, 9.303], [7.863, 5.591, 2.794], [8.594, 7.71, 0.93], [5.564, 3.824, 3.226], [5.788, 9.529, 7.411], [8.442, 8.81, 7.964], [9.943, 9.123, 5.651], [5.46, 6.673, 6.652], [6.037, 7.848, 2.315], [4.137, 1.089, 3.193], [11.21, 0.383, 0.262], [11.108, 9.481, 1.842], [2.674, 1.278, 0.456], [10.359, 6.494, 4.27], [10.558, 0.615, 3.128], [3.101, 10.537, 7.584], [0.271, 2.233, 5.511], [1.261, 7.363, 3.174], [8.595, 6.424, 9.771], [7.476, 1.915, 7.243], [3.295, 6.122, 10.206], [10.452, 4.107, 10.39], [3.75, 6.037, 1.752]]}}, "run_times": ["melt and quench on the learned potential PET-MAD-S 1.6 (with VASP's single points, to correct its pressure), 6 runs (98 to 103 atoms): 6,280 to 9,338 s each on 4 vCPUs (AMD EPYC).", "r²SCAN+rVV10 relaxation in VASP, 6 runs (98 to 103 atoms): 239 to 995 s each on 16 vCPUs (AMD EPYC, Intel Xeon).", "r²SCAN response to a field in VASP, 4 runs (98 to 103 atoms): 635 to 1,564 s each on 16 vCPUs (AMD EPYC, Intel Xeon).", "r²SCAN response to a field in VASP (again, by damped steps, as the Born charges had missed their sum rule), 2 runs (98 to 103 atoms): 983 to 3,842 s each on 16 vCPUs (AMD EPYC, Intel Xeon).", "r²SCAN+rVV10 force constants in VASP, 4 runs (98 to 103 atoms): 253 to 981 s each on 16 vCPUs (AMD EPYC).", "r²SCAN+rVV10 elastic constants in VASP, 6 runs (98 to 103 atoms): 817 to 1,053 s each on 16 vCPUs (AMD EPYC, Intel Xeon).", "HSE06 levels in VASP, 4 runs (98 to 103 atoms): 89 to 141 s each on 16 vCPUs (AMD EPYC, Intel Xeon).", "r²SCAN optical spectrum in VASP, 4 runs (98 to 103 atoms): 382 to 762 s each on 16 vCPUs (AMD EPYC, Intel Xeon)."]}